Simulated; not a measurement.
{"formula": "La5Sn2Ge2", "space_group": "Cmce", "property": "plasma frequency and Fermi velocity", "method": {"name": "r²SCAN", "program": "The DFT code and BoltzTraP2 26.3.1", "known_error": "In our tests on 28 metals, its plasma frequencies missed the measured ones by 13% in the median and were mostly too high, most of all in the magnets Fe and FeSn, at 1.7 and 2.6 times the measured."}, "notes": ["BoltzTraP2 interpolated the bands from 207 irreducible k-points. The sums over the Fermi surface are at 300 K, without spin–orbit coupling. The plasma frequency is Drude's, unscreened. All electrons are taken to have one mean free path λ, which isn't calculated. Correlations that make electrons heavier are left out.", "These are the figures of the magnetic order that is given, and can change much with that order.", "The remaining notes are on the crystal's structure and ground state.", "r²SCAN can give a metal moments that are too large, or that the real one lacks, and can choose the wrong order."], "caution": "The crystal's structure or ground state is in some doubt; see the notes after the results.", "values": {"plasma_frequency_eV": 1.05, "rms_fermi_velocity_1e5_m_per_s": 1.97, "resistivity_times_mean_free_path_1e-16_ohm_m2": 101, "lowest_plasma_frequency_eV": 0.65, "highest_plasma_frequency_eV": 1.26, "resistivity_times_mean_free_path_along_best_axis_1e-16_ohm_m2": 78.0, "resistivity_times_mean_free_path_along_worst_axis_1e-16_ohm_m2": 238, "spin_polarisation_of_current_percent": -10}, "structure": {"cell": {"a": 16.12, "b": 8.364, "c": 8.398}, "sites": [["La", "4a", 0, 0, 0], ["La", "16g", 0.1334, 0.1754, 0.3273], ["Sn", "8d", 0.207, 0, 0], ["Ge", "8f", 0, 0.1164, 0.6171]], "relaxed_in": "r²SCAN", "starting_structure": "a calculated one from the Alexandria database"}, "ground_state": {"method": "r²SCAN", "program": "dft", "energy_above_hull_meV_per_atom": 40, "magnetic_order": "ferromagnetic", "kind_of_order_is_decided_in_this_method": false}, "notes_on_the_results": {"notes": ["The plasma frequency is 1.26 eV along c, 1.15 along b and 0.65 along a, with a root mean square of 1.05.", "The resistivity times λ is 78.0 × 10⁻¹⁶ Ω m² along c, 78.6 along b and 238 along a, with a harmonic mean of 101.", "The mean plasma frequency is 0.71 eV for the majority spin and 0.78 eV for the minority spin, which add in squares. In these sums the two spins have 0.11 and 0.24 states per eV and atom, with root-mean-square velocities of 2.34 and 1.76 × 10⁵ m/s. With one relaxation time, the current's spin polarisation is 10%, in favour of the minority spin.", "The remaining notes are on the crystal's structure and ground state.", "The magnetic order is undecided, since the lowest states are too close to rank with confidence."]}, "run_times": {"this_property": ["r²SCAN single point with band energies, 5 runs (18 atoms, 288 k-points, spin-polarised): from 77 s (bands at 36 k-points) to 4.8 min (bands at 320 k-points) on 16 vCPUs, summing to 17 min.", "BoltzTraP2, band interpolation and Boltzmann transport, 3 runs (18 atoms): from 5 s (19 bands, 36 irreducible k-points) to 6 s (21 bands, 207 irreducible k-points) on 4 vCPUs (AMD EPYC), summing to 16 s.", "Together these used 4.6 vCPU-hours."]}}